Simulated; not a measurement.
{"step": "Ru(C6H6)(tmm)* → Ru(cyclo[CCHCHCHCHCH])(tmm)* + H*", "covered_by": "CO*, 12 in the cell, or 7.5 a nm²", "abbreviations": {"tmm": "trimethylenemethane, C4H6", "C6H6": "benzene, C6H6"}, "face": "Ru(0001)", "about": "Part of a network of reactions for the thermal atomic layer deposition of Ru on itself. The slab was cut from the crystal at rev-vdW-DF2's lattice (a = 2.711, c = 4.276 Å), and is 6.4 Å thick, with its lowest 50% of atoms held. In rev-vdW-DF2's tests of this slab with Cl, CO and an adatom, a finer k-mesh than the energies' moved an energy of adsorption by up to 0.01 eV (0.5%), a wider cell (where the site was the same) by 0.01 eV (0.6%), and more held layers by 0.07 eV (3.3%), where the percentages are of those energies' mean size.", "method": "Plane-wave PAW DFT in our DFT code. rev-vdW-DF2 made the structures and vibrations, from starts that learned potentials proposed, and r²SCAN+rVV10, optB88-vdW and RPBE are single points on those structures. optB88-vdW is close kin to rev-vdW-DF2, so their agreement shows little. RPBE has no dispersion, so it binds large fragments too weakly, to the slab and to each other. A star marks what is adsorbed. Energies are electronic, with no zero-point energy unless they say so. PET-MAD ran with D3 dispersion. The slab is Ru100, with its lowest 50 atoms held, in a cell of 1.59 nm² by 25 Å, with a dipole correction. Its k-mesh is 2×2 shifted for structures and 3×3 shifted for energies, which are extrapolated from a Gaussian smearing of 0.2 eV. Each energy had a search for lower electronic states. rev-vdW-DF2's also tested for a magnet, and the other methods have spin only where it found one. In a bond or a structure the slab's atoms are marked (s) and the layer's (l), and z is from the slab's highest atom under the layer alone. Atoms count as bonded within 1.22 times the sum of their covalent radii plus 0.1 Å, and hollows of different stacking aren't told apart. Wavenumbers are with the slab held still, so by the reduced mass the stretch of a bond to one of its atoms is too low, by up to about half where that atom is much the lighter. The layer is held still too, so the stretch of a heavy atom's bond to one of its light atoms can be several times too low. The layer's copies are spectators, and whatever the equation names is added to them. Every structure has that same count, which stay whole on the slab but are arranged anew, and its energy is taken against the layer alone, as its own search arranged it, which needn't be the lowest way. What is added can squeeze the spectators into the rest of a small cell, which can cost more than on a wide face at this coverage. Only a metal atom that is added, bare or in a complex, may bond to spectators, and not if one of its ligands is their like. Any other bond to one counts as another species, and so as another step. Whether such a layer would form, or last at a process's temperature, isn't tested here. Each reactant and product is at its lowest found, in a cell of its own with the whole layer. But Ru(C6H6)(tmm)* was sought by landing the free molecule, so a lower form may lie behind a barrier. A path may pass through such a form, and the values still count from the given one.", "the_layer_alone_in_rev-vdW-DF2": {"copies_by_their_bonds": {"C to 1 Ru": 9, "C to 3 Ru": 3}}, "search": "The learned potential PET-MAD began 18 scans and 40 guesses with the bonds half made, tried tops in 64 further arrangements of the spectators, and refined the lowest. DFT tried 3 of its lowest paths, and a lower one may exist. Moves between sites, of the spectators too, are taken to be faster than the step.", "known_errors": ["Against 15 barriers of small molecules on Ru, Rh, Ir and NiAl, derived from measurements (three are those of functionals that match molecular beams, one of them RPBE), the mean absolute error was 0.41 eV (46% of the mean size) in rev-vdW-DF2, 0.50 (55%) in r²SCAN+rVV10, 0.35 (39%) in optB88-vdW and 0.16 (18%) in RPBE. On average rev-vdW-DF2 put the 7 from the gas 0.56 eV (77%) too low, the 5 splittings on the surface 0.29 eV (31%) too low and the 3 recombinations 0.28 eV (22%) too high. In rev-vdW-DF2, 29 differences between them of over 0.2 eV (0.87 on average) were 58% off, and 86% had the right sign. So rev-vdW-DF2 missed our pass mark (0.2 eV and 25%, with differences under 50% off and 85% right in sign). RPBE met it. Trends between faces are barely tested. No measured case had a halogen, a precursor or a large ligand, or was on Mo or a silicide.", "In all 26 whole reactions that were checked against tabulated enthalpies (of metal halides, carbonyls and RuO₄), all four methods put the way from the gaseous precursor to the film too far uphill, by a mean 1.6 to 1.9 eV a molecule (47% to 57% of the mean size). Their spread doesn't show this error, and how it's shared among the steps is unknown.", "That check is of clean faces. Among spectators only two values were checked, water's binding among O on Ru and CO's barrier to burning among O on Rh (with 0.44 of a layer, against the measured 0.5), and the mean absolute error was 0.18 eV (20% of the mean size) in rev-vdW-DF2, 0.33 (37%) in r²SCAN+rVV10, 0.18 (21%) in optB88-vdW and 0.27 (30%) in RPBE. These are too few for a pass.", "A lower arrangement may exist. A fragment that is no step's reactant has seldom had such a start.", "Of 161 random states and tops on covered faces, a search twice as long from another seed found one lower by over 0.1 eV for 29 (18%), by 1.12 eV at most, and only a higher one for 25. It found one for 1 of the 2 that had none.", "In 14 random cases with no spin in the narrower cells, VASP's r²SCAN+rVV10 gave the saddles' heights over their two ends within 0.008 eV of this program's on average (1.0% of their mean size), and 0.04 eV at worst."], "outcome": "The top is a saddle that was converged on DFT's forces, with a negative curvature along its mode. DFT relaxations from its two sides gave the structures before and after it. Those could stop at 0.05 eV/Å, so either may be a shelf and no true minimum.", "top_above_the_reactants_eV": {"covered": {"rev-vdW-DF2": 0.92, "r²SCAN+rVV10": 0.89, "optB88-vdW": 0.87, "RPBE": 0.69, "range": "0.23 eV, 27% of their mean size (0.05 eV without RPBE)"}, "clean": {"rev-vdW-DF2": 0.7, "r²SCAN+rVV10": 0.69, "optB88-vdW": 0.78, "RPBE": 0.75}}, "top_above_the_free_molecule_eV": {"covered": {"rev-vdW-DF2": -1.0, "r²SCAN+rVV10": -1.28, "optB88-vdW": -0.81, "RPBE": 1.95, "range": "3.23 eV, 256% of their mean size (0.47 eV without RPBE)", "signs": "differ, but only by RPBE's"}, "clean": {"rev-vdW-DF2": -1.04, "r²SCAN+rVV10": -1.4, "optB88-vdW": -0.86, "RPBE": 0.94}}, "rise_of_the_top_from_the_clean_face_eV": {"rev-vdW-DF2": 0.04, "r²SCAN+rVV10": 0.12, "optB88-vdW": 0.05, "RPBE": 1.01, "range": "0.97 eV, 318% of their mean size (0.08 eV without RPBE)", "signs": "agree"}, "rates": {"about": "By transition-state theory, at kT/h over the highest in free energy of the top and the two sides, with no tunnelling, diffusion or count of equivalent paths. Where two fragments meet, a constant is per site, and is to be multiplied by both coverages. The adsorbate's atoms vibrate harmonically on a rigid slab, with imaginary modes and those under 50 cm⁻¹ raised to that, which understates the entropy of what is loosely bound. They leave out the layer's own vibrations and the entropy of its arrangements. The products apart have no energy here, so no rise to them is counted.", "°C": [200, 300, 400], "forward": {"rev-vdW-DF2_zero_point_change_to_the_top_eV": -0.15, "rev-vdW-DF2_prefactor_over_the_top_at_300_°C_per_s": "6.3e+12", "log10_rate_constant_per_s": {"rev-vdW-DF2": [4.5, 6.0, 7.0], "r²SCAN+rVV10": [4.8, 6.3, 7.3], "optB88-vdW": [5.0, 6.4, 7.4], "RPBE": [7.0, 8.0, 8.8], "range": [2.5, 2.0, 1.8], "range_without_RPBE": [0.5, 0.4, 0.4]}}, "from_the_gas": {"about": "Of an ideal gas that is trapped at every collision, and then either leaves or takes this step, on 15 sites a nm². It assumes a free way to where the path begins, which may be a ready hole in the layer, so the real chance may be orders of magnitude lower.", "collisions_per_site_and_s_at_10_Pa": [5300.0, 4800.0, 4400.0], "log10_chance_per_collision_if_the_way_in_is_free": {"rev-vdW-DF2": [0.0, 0.0, 0.0], "r²SCAN+rVV10": [0.0, 0.0, 0.0], "optB88-vdW": [0.0, 0.0, 0.0], "RPBE": [-24.5, -20.9, -18.4], "range": [24.5, 20.9, 18.4], "range_without_RPBE": [0.0, 0.0, 0.0]}}}, "in_rev-vdW-DF2": {"apart": {"Ru(C6H6)(tmm)*": "C to 1 Ru (×6)", "H*": "H to 3 Ru"}, "along_the_path": {"before": {"eV_against_the_top_on_the_structures_mesh": -0.71, "parting_C14–H15_Å": 1.09, "bonded": "C to 1 Ru (×5)"}, "top": {"eV_against_the_top_on_the_structures_mesh": 0.0, "parting_C14–H15_Å": 1.59, "bonded": "C to 1 Ru (×2); C to 3 Ru; H to 1 Ru"}, "after": {"eV_against_the_top_on_the_structures_mesh": -0.51, "parting_C14–H15_Å": 2.59, "bonded": "C to 1 Ru (×2); C to 3 Ru; H to 3 Ru"}}, "at_the_top": {"bonds_to_the_slab_Å": {"C12–Ru(s)": [2.28], "C14–Ru(s)": [2.09, 2.46, 2.46], "H15–Ru(s)": [1.67], "C16–Ru(s)": [2.25]}, "own_bonds_Å": {"Ru1–C2": 2.17, "Ru1–C5": 2.04, "C2–C5": 1.44, "Ru1–C6": 2.17, "C5–C6": 1.44, "Ru1–C9": 2.2, "C5–C9": 1.44, "Ru1–C12": 2.3, "Ru1–C14": 2.36, "C12–C14": 1.47, "Ru1–C16": 2.28, "C14–C16": 1.48, "Ru1–C18": 2.17, "C16–C18": 1.45, "Ru1–C20": 2.28, "C18–C20": 1.42, "Ru1–C22": 2.18, "C12–C22": 1.45, "C20–C22": 1.42}, "bader_charge_e": 0.13, "bader_charges_e": {"Ru1": 0.7, "C2": -0.12, "C5": -0.05, "C6": -0.12, "C9": -0.15, "C12": -0.2, "C14": -0.26, "C16": -0.21, "C18": -0.08, "C20": -0.07, "C22": -0.09}, "work_function_eV": {"the_layer_alone": 6.45, "with_it": 5.47}, "wavenumbers_cm-1": "795i 40 49 72 82 100 136 144 183 205 315 329 342 361 380 397 420 428 443 450 477 568 583 606 748 750 758 760 761 773 834 892 897 903 921 921 932 933 964 981 986 991 1013 1013 1122 1127 1182 1282 1328 1333 1340 1341 1427 1444 1445 1449 1458 1803 3029 3036 3038 3041 3043 3107 3117 3126 3127 3127 3132", "to_the_nearest_spectators_Å": ["H17–O(l) 2.52", "H10–O(l) 2.52", "H17–C(l) 2.53"], "structure_Å": "Ru1 0.00 0.00 4.00; C2 -0.33 -1.10 5.84; H3 -1.12 -0.68 6.46; H4 -0.37 -2.18 5.68; C5 0.94 -0.42 5.76; C6 0.80 1.01 5.74; H7 0.03 1.48 6.36; H8 1.66 1.64 5.50; C9 1.83 -0.94 4.77; H10 1.86 -2.02 4.59; H11 2.74 -0.39 4.51; C12 -0.94 -0.98 2.14; H13 -0.80 -2.06 2.22; C14 0.19 -0.17 1.65; H15 1.64 -0.83 1.65; C16 0.28 1.23 2.09; H17 1.27 1.67 2.19; C18 -0.75 1.76 2.98; H19 -0.65 2.78 3.35; C20 -1.91 1.02 3.30; H21 -2.69 1.46 3.92; C22 -1.92 -0.37 3.03; H23 -2.71 -1.00 3.44; Ru(s) -1.43 -0.82 -0.08; Ru(s) 1.31 -0.81 0.02; Ru(s) -0.07 1.54 -0.10; O(l) 3.70 2.26 2.54; O(l) 3.10 -3.51 2.98; C(l) 1.19 4.17 1.80"}}, "notes": ["In RPBE the reactant lies above the free molecule at this structure, so barriers and rates from that state mean little there."], "doubts": ["The barrier to getting through the layer from the gas has no estimate here, and may be what limits this step."], "run_times": ["a search for a fragment's layers with the learned potential PET-MAD (162 atoms): 6,387 s on 16 vCPUs (Intel Xeon).", "anneals by molecular dynamics, and relaxations with a learned potential, and not DFT (124 atoms): 108 s on one shared H100.", "relaxations with a learned potential, and not DFT (124 atoms): 2 s on one shared H100.", "rev-vdW-DF2 relaxation of a slab in our DFT code, 4 runs (124 atoms): 232 to 694 s each on 16 vCPUs (AMD EPYC).", "rev-vdW-DF2 single point on a slab in our DFT code, with a search for lower electronic states, 3 runs (124 to 147 atoms): 62 to 3,045 s each on 16 vCPUs (AMD EPYC, Intel Xeon).", "a search for a fragment's poses with the learned potential PET-MAD (123 atoms): 1,322 s on 16 vCPUs (AMD EPYC).", "a search for a step's saddles with the learned potential PET-MAD, 2 runs (123 to 147 atoms): 1,390 to 3,726 s each on 16 vCPUs (AMD EPYC, Intel Xeon).", "a search for a fragment's poses among spectators with the learned potential PET-MAD (147 atoms): 710 s on 16 vCPUs (Intel Xeon).", "rev-vdW-DF2 search for a saddle and its ends in our DFT code, with the learned potential PET-MAD choosing the steps (147 atoms): 2,415 s on 16 vCPUs (AMD EPYC).", "r²SCAN+rVV10 single point on a slab in our DFT code, with a search for lower electronic states, 2 runs (124 to 147 atoms): 342 to 392 s each on 16 vCPUs (AMD EPYC).", "optB88-vdW single point on a slab in our DFT code, with a search for lower electronic states, 2 runs (124 to 147 atoms): 107 to 323 s each on 16 vCPUs (AMD EPYC, Intel Xeon).", "RPBE single point on a slab in our DFT code, with a search for lower electronic states, 2 runs (124 to 147 atoms): 195 to 328 s each on 16 vCPUs (Intel Xeon).", "rev-vdW-DF2 force constants of an adsorbate by finite differences in our DFT code, 4 runs (147 atoms): 1,110 to 3,053 s each on 16 vCPUs (AMD EPYC, Intel Xeon)."]}